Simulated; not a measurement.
{"formula": "CaMg2In", "space_group": "F-43m", "property": "optical response and colour of a metal", "method": {"name": "r²SCAN", "program": "dft", "known_error": "In our tests on 21 metals, its reflectance near 633 nm missed the measured one by 4 percentage points in the median, but by 19 to 28 in copper, TiN and AuAl₂, and in an earlier test by 38 in VN."}, "notes": ["The spectrum is that of independent particles, without local fields or spin–orbit coupling. The free electrons' damping isn't calculated, but taken as 0.1 eV. The transitions between bands are smeared by 0.1 eV, and their lifetimes, which would smooth peaks and dips, are left out.", "A reflectance is a flat surface's at normal incidence, and the colour is that of its mirror reflection in daylight. They and ε are means over polarisations. The film is free-standing and has that mean ε, and the sunlight is AM1.5G. The sphere is far smaller than the wavelength, and a value for a range is a mean over photon energy. The dip is the lowest clear local minimum from 390 to 750 nm, and its place is only rough.", "The lowest plasmon is taken as the first energy at which ε₁ rises through zero with an ε₂ under 2, or under 5 if that zero is sharp. The strongest peak of energy loss can lie far higher. Over 8 eV ε₁ often grazes zero, so the plasmon can be many eV wide, and another zero could have counted. Its energy hasn't been tested against measurement."], "structure": {"cell": {"a": 7.352}, "sites": [["Ca", "4a", 0, 0, 0], ["Mg", "4b", 0.5, 0.5, 0.5], ["Mg", "4c", 0.25, 0.25, 0.25], ["In", "4d", 0.75, 0.75, 0.75]], "relaxed_in": "r²SCAN", "starting_structure": "a calculated one from the Alexandria database"}, "values": {"unscreened_plasma_energy_of_free_electrons_eV": 5.45, "lowest_plasmon_eV": 11.07, "interband_onset_eV": 0.69, "reflectance_percent": {"450 nm": 70, "550 nm": 70, "633 nm": 67, "650 nm": 67}, "permittivity_at_633_nm": {"ε1": -11, "ε2": 26}, "dip_in_reflectance": {"wavelength_nm": 610, "reflectance_percent": 66}, "interband_ε2": {"0.5 eV": 0.0, "0.75 eV": 3.5, "1 eV": 21, "1.25 eV": 39, "1.5 eV": 51, "2 eV": 26, "3 eV": 10, "5 eV": 2.0}, "plasmonic_quality_−ε1/ε2_at_633_nm": 0.42, "colour_CIELAB": {"L*": 87, "a*": -4, "b*": -1, "C*": 4}, "sunlight_absorbed_by_an_opaque_piece_percent": 33, "daylight_through_a_10_nm_film_percent": 16, "absorption_of_a_small_sphere_in_water_um2_per_um3": {"400 to 700 nm": 12, "700 to 1350 nm": 3.2}, "mean_interband_ε2_from_800_to_2500_nm": 24}, "ground_state": {"method": "r²SCAN", "program": "dft", "energy_above_hull_meV_per_atom": 52, "magnetic_order": "none"}, "notes_on_the_results": {"notes": ["The mean ε₁ first rises through zero at 0.82 eV, but with an ε₂ of 14 that is too damped to count as a plasmon. The lowest zero that is sharp, or has little loss, is the plasmon at 11.07 eV.", "Up to 8 eV, the mean ε₂ of the transitions between bands has a local peak of 52 at 1.5 eV. It first reaches 1 at 0.69 eV. A clear window, in which it stays under 1 just above the plasmon, is looked for only where the plasmon lies under 5 eV.", "Between 0.5 and 5 eV, a small sphere of it in water absorbs with its most prominent peak at 0.79 eV, where its cross-section for each volume is 7.0 μm² per μm³ and ε is −4.4 + 12i. By 5 eV that cross-section has risen further, to 214. The sphere's plasmon needs ε₁ near −3.5 and a small ε₂.", "The remaining notes are on the crystal's structure and ground state.", "Another structure of this formula, one from Alexandria in space group Pmmn, lies 22 meV per atom below the crystal."]}, "run_times": {"this_property": ["r²SCAN single point with independent-particle optics (4 atoms, 9×9×9 k-mesh, 56 bands, k·p interpolation between the k-points): 19 s on 4 vCPUs (Intel Xeon)."]}}